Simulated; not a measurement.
{"molecule": "Ru(chd)", "what": "How (1,3-cyclohexadiene)ruthenium ionises, takes up an electron and breaks into ions, in the gas", "formula": "C6H8Ru", "ligands": {"chd": "1,3-cyclohexadiene"}, "about": "Each species is calculated as one molecule in vacuum, in its lowest form found. Molecules are chosen to fill series, and some have never been made.", "series": ["The ions of M(chd), in the gas", "The ions of RuL (L neutral), in the gas", "The ions of Ru(chd)(CO)ₙ, in the gas", "Ions by the loss of chd from M(chd), in the gas", "Ions by the loss of L from RuL (L neutral), in the gas", "Ions by the loss of chd from Ru(chd)(CO)ₙ, in the gas"], "method": {"program": "PySCF 2.15.1, with density fitting. Our own code converges most of its orbitals, by direct minimisation, moves the atoms, and does some of its sums in a faster order.", "structures": "Relaxed in ωB97X-D3(BJ) and def2-TZVP (def2-SVP on C and H past 12 atoms), with core potentials beyond Kr, and with diffuse s and p functions for an anion. Differences of its forces gave the harmonic vibrations. Hirshfeld's charges and spins rest on spherical, spin-restricted Hartree–Fock atoms in their ground configurations, with fractional fillings.", "search": "A neutral's shapes, conformers and spins were searched with the learned potential OrbMol-v2, and then with DFT. Each ion was relaxed in its likely spins, first in def2-SVP, from the neutral's structure, from forms that the potential proposed and, with up to 8 atoms, from stretched and bent ones. It's the lowest form that any start reached, even if its bonds changed. Other isomers weren't searched for, and may lie lower.", "energies": "Differences of single points on those structures, with all electrons and scalar relativity (X2C), in x2c-TZVPPall with diffuse s, p and d functions (on H, x2c-TZVPall with a diffuse s). Each electronic state is the lowest found in ωB97X-D3(BJ), and the other methods start from it. Open shells are unrestricted, and so is a singlet where that was found to lower it. The main method is ωB97M-V, whose VV10 term is added after convergence, and B2GP-PLYP is a double hybrid. Each species has the spin that is lowest in ωB97M-V, unless all three other functionals put another lower. PBE0, and r²SCAN more so, tend to spread a hole or an extra electron too widely, which makes such ions too stable. An anion counts only if it holds its electron, in ωB97M-V and at its own structure, since the energy of one that doesn't depends on the basis.", "CCSD(T)": "On BHandHLYP's determinant of the same state, in x2c-QZVPPall with diffuse s to f functions (on H, x2c-TZVPPall with diffuse s and p). The empty orbitals are cut to the natural ones with fillings over about 10⁻⁴, and MP2 adds the rest. The valence is correlated, with the outer core of groups 1 to 12 and the filled d shell of groups 13 and 14. It isn't extrapolated to a complete basis.", "shared_terms": "Every method's value includes the same spin–orbit shift, from two-component X2C with Boettger's screening, in a split-valence basis, with 30% exact and 70% non-collinear Slater exchange, whose spin part is scaled where a transition metal's spin would otherwise change. In tests that scaling itself lowered a state by up to 0.14 eV (2% of an ionisation energy), and which states had it isn't recorded. The shift can also miss much of a degenerate level's lowering, which matters most in small radicals of heavy metals. Adiabatic values and thresholds are for 0 K, with the same unscaled zero-point energies. Vertical ones have none. An affinity is positive where the anion lies below the neutral.", "neutrals_whose_search_was_refined_in_PBE0-D3(BJ)_in_dft": ["Ru(chd)", "chd"]}, "checks_against_measurements": ["On 24 measured vertical ionisation energies of transition metals' compounds (d⁰ and d¹⁰ halides and oxides, metallocenes and two carbonyls), ωB97M-V is off by a mean of 0.22 eV (2.3%), which passes the limit of 5% that was set beforehand, as do its trends. It had no case like this one, so this counts as unchecked.", "On 23 measured adiabatic ionisation energies of transition metals' compounds (small oxides, carbonyls, Cp compounds and three monofluorides), ωB97M-V is off by a mean of 0.22 eV (2.9%), which passes the limit of 5% that was set beforehand, as do its trends. It had no case like this one, so this counts as unchecked.", "On 36 measured adiabatic electron affinities of transition metals' compounds (mostly oxides and carbonyls, with only two halides), ωB97M-V is off by a mean of 0.20 eV (9.8%), which passes the limit of 12% that was set beforehand, as do its trends. It had no case like this one, so this counts as unchecked.", "On 14 measured vertical detachment energies (two thirds of them of metal halides' closed-shell anions), ωB97M-V is off by a mean of 0.13 eV (2.7%), but that is too few to judge. It gave no value for 1 more. Its mean signed error is -2.0%, and its largest is 0.22 eV. Its differences between related molecules are 17% off, and 5 of the 5 that are clearly not zero have the right sign. The other methods' mean errors are PBE0-D3(BJ) 11.1% on 14, r²SCAN-D4 15.0% on 14, B2GP-PLYP-D3(BJ) 5.4% on 14, CCSD(T) 1.2% on 14.", "On 16 measured thresholds of dissociative ionisation (of halomethanes, three hydrides and three carbonyls), ωB97M-V is off by a mean of 0.25 eV (2.1%), which passes the limit of 3% that was set beforehand, as do its trends. It had no case like this one, so this counts as unchecked.", "Vertical affinities and the other thresholds have no check of their own."], "check_of_the_search": "120 of these molecules, of up to 25 atoms, were drawn at random and calculated again from other starts, with twice the search. Of 63 main-group ones, 59 kept their ionisation energies and adiabatic affinity within 0.05 eV (about 0.5% of an ionisation energy), and in 1 a value changed by over 0.2 eV or only one search found the ion. Of 57 with a transition metal, 54 kept their ionisation energies and adiabatic affinity within 0.05 eV (about 0.5% of an ionisation energy), and in none a value changed by over 0.2 eV or only one search found the ion.", "check_in_a_second_code": "Psi4 1.11 repeated ωB97M-V's single points for 56 small molecules drawn at random, from its own first guess and with no search for the electronic state. Of 99 adiabatic ionisation energies and affinities, 88 agree within 0.02 eV (about 0.2% of an ionisation energy, or 1% of an affinity), and 9 differ by over 0.1 eV. In 8 of those Psi4's total energies are the higher, as they would be if it stopped in a higher state. The median difference is 0.3 meV. ", "doubts": ["One determinant may give only part of the spin–orbit lowering of the free Ru, so thresholds that produce it may be too high.", "One determinant may give only part of the spin–orbit lowering of the free Ru⁺, so thresholds that produce it may be too high.", "One determinant may give only part of the spin–orbit lowering of the free Ru⁻, so thresholds that produce it may be too high.", "Some of these results are doubtful; see the notes after them."], "ionisation": {"vertical_ionisation_energy": {"eV": {"ωB97M-V": 6.23, "PBE0-D3(BJ)": 6.15, "r²SCAN-D4": 6.15, "B2GP-PLYP-D3(BJ)": 6.33, "CCSD(T)": 6.37}, "agreement": "They agree on its sign, and span 0.22 eV (4% of ωB97M-V's).", "of_which_eV": {"spin–orbit": 0.0}}, "adiabatic_ionisation_energy": {"eV": {"ωB97M-V": 6.06, "PBE0-D3(BJ)": 6.04, "r²SCAN-D4": 6.05, "B2GP-PLYP-D3(BJ)": 6.21, "CCSD(T)": 6.26}, "agreement": "They agree on its sign, and span 0.22 eV (4% of ωB97M-V's).", "of_which_eV": {"zero-point": 0.03, "spin–orbit": 0.0}}, "the_ion's_relaxation_from_the_neutral's_structure_in_ωB97M-V_eV": -0.19, "the_orbital_that_is_emptied_in_ωB97M-V": {"percent_on": {"Ru 4d": 93}, "rms_radius_Å": 1.2, "without_that_electron_it_is_a": "doublet"}}, "attachment": {"vertical_electron_affinity": {"eV": {"ωB97M-V": 0.23, "PBE0-D3(BJ)": 0.37, "r²SCAN-D4": 0.45, "B2GP-PLYP-D3(BJ)": 0.34, "CCSD(T)": 0.44}, "agreement": "They agree on its sign, and span 0.22 eV (96% of ωB97M-V's).", "of_which_eV": {"spin–orbit": 0.0}}, "adiabatic_electron_affinity": {"eV": {"ωB97M-V": 0.28, "PBE0-D3(BJ)": 0.41, "r²SCAN-D4": 0.5, "B2GP-PLYP-D3(BJ)": 0.38, "CCSD(T)": 0.5}, "agreement": "They agree on its sign, and span 0.22 eV (79% of ωB97M-V's).", "of_which_eV": {"zero-point": 0.04, "spin–orbit": 0.0}}, "anion's_vertical_detachment_energy": {"eV": {"ωB97M-V": 0.24, "PBE0-D3(BJ)": 0.38, "r²SCAN-D4": 0.48, "B2GP-PLYP-D3(BJ)": 0.35, "CCSD(T)": 0.46}, "agreement": "They agree on its sign, and span 0.24 eV (100% of ωB97M-V's).", "of_which_eV": {"spin–orbit": 0.0}}, "the_ion's_relaxation_from_the_neutral's_structure_in_ωB97M-V_eV": -0.01, "the_extra_electron's_orbital_in_the_relaxed_anion_in_ωB97M-V": {"percent_on": {"Ru 5s": 67, "Ru 4d": 6, "beyond the free atoms' filled and partly filled shells": 20}, "rms_radius_Å": 2.9, "without_that_electron_it_is_a": "singlet"}}, "breaking": {"a_threshold_is": "The least energy that an electron has to bring, for two parts at rest in their lowest forms. An ion can appear later than that, since no barrier or rate of breaking is calculated, and attachment happens only at the molecule's resonances, which aren't calculated either. A negative threshold means that the step gives out energy. To break a bond into neutrals or an ion pair, an electron usually has to excite the molecule first, which can take several eV more than the energy given. Only the breaks that are listed were calculated, and another, such as one within a ligand or the loss of H2 or HX, may need less.", "breaks": [{"parts": [{"species": "Ru", "name": "ruthenium atom", "spins": {"Ru": "quintet", "Ru⁺": "quartet", "Ru⁻": "quartet"}, "in_ωB97M-V_eV": {"adiabatic ionisation energy": 6.88, "adiabatic electron affinity": 0.95}}, {"species": "chd", "name": "1,3-cyclohexadiene", "spins": {"chd": "singlet", "chd⁺": "doublet"}, "in_ωB97M-V_eV": {"adiabatic ionisation energy": 7.93}, "notes": ["No form of chd⁻ was found that holds its electron and lies less than 1 eV above chd, in ωB97X-D3(BJ) and without zero-point energy."]}], "thresholds": [{"bond dissociation energy at 0 K": "Ru(chd) → Ru + chd", "eV": {"ωB97M-V": 2.26, "PBE0-D3(BJ)": 2.24, "r²SCAN-D4": 2.45, "B2GP-PLYP-D3(BJ)": 2.62, "CCSD(T)": 2.52}, "agreement": "They agree on its sign, and span 0.38 eV (17% of ωB97M-V's).", "of_which_eV": {"zero-point": -0.04, "spin–orbit": -0.03}}, {"dissociative ionisation": "e⁻ + Ru(chd) → Ru⁺ + chd + 2 e⁻", "eV": {"ωB97M-V": 9.14, "PBE0-D3(BJ)": 9.56, "r²SCAN-D4": 9.96, "B2GP-PLYP-D3(BJ)": 9.78, "CCSD(T)": 9.73}, "agreement": "They agree on its sign, and span 0.82 eV (9% of ωB97M-V's).", "of_which_eV": {"zero-point": -0.04, "spin–orbit": -0.18}, "dissociation_energy_of_Ru(chd)⁺_into_these_in_ωB97M-V_eV": 3.08}, {"dissociative ionisation": "e⁻ + Ru(chd) → Ru + chd⁺ + 2 e⁻", "eV": {"ωB97M-V": 10.19, "PBE0-D3(BJ)": 10.04, "r²SCAN-D4": 10.17, "B2GP-PLYP-D3(BJ)": 10.63, "CCSD(T)": 10.75}, "agreement": "They agree on its sign, and span 0.71 eV (7% of ωB97M-V's).", "of_which_eV": {"zero-point": -0.08, "spin–orbit": -0.03}, "dissociation_energy_of_Ru(chd)⁺_into_these_in_ωB97M-V_eV": 4.13}, {"dissociative attachment": "e⁻ + Ru(chd) → Ru⁻ + chd", "eV": {"ωB97M-V": 1.32, "PBE0-D3(BJ)": 1.47, "r²SCAN-D4": 1.61, "B2GP-PLYP-D3(BJ)": 1.76, "CCSD(T)": 1.49}, "agreement": "They agree on its sign, and span 0.44 eV (33% of ωB97M-V's).", "of_which_eV": {"zero-point": -0.04, "spin–orbit": -0.04}, "dissociation_energy_of_Ru(chd)⁻_into_these_in_ωB97M-V_eV": 1.59}, {"ion pair": "e⁻ + Ru(chd) → Ru⁻ + chd⁺ + e⁻", "eV": {"ωB97M-V": 9.24, "PBE0-D3(BJ)": 9.27, "r²SCAN-D4": 9.33, "B2GP-PLYP-D3(BJ)": 9.77, "CCSD(T)": 9.72}, "agreement": "They agree on its sign, and span 0.53 eV (6% of ωB97M-V's).", "of_which_eV": {"zero-point": -0.08, "spin–orbit": -0.04}}]}], "notes": ["In ωB97M-V the lowest dissociative ionisation here is e⁻ + Ru(chd) → Ru⁺ + chd + 2 e⁻, at 9.14 eV. It's the lowest in the other methods too."]}, "structures": [{"species": "Ru(chd)", "spin": "singlet", "in_ωB97X-D3(BJ)": {"parts": [{"part": "Ru", "count": 1, "Hirshfeld_charge_e": 0.3}, {"part": "chd", "count": 1, "distances_Å": {"Ru–C": [2.038, 2.038, 2.061, 2.061]}, "Hirshfeld_charge_e": -0.3}], "zero_point_energy_eV": 3.409, "atoms_Å": "Ru 0.000 0.000 0.000; C 2.259 0.755 -1.762; C 1.433 2.047 -1.592; C 0.561 1.953 -0.345; C 1.116 1.453 0.892; C 1.884 0.251 0.734; C 1.950 -0.220 -0.631; H 3.342 0.973 -1.792; H 2.018 0.268 -2.722; H 2.088 2.936 -1.533; H 0.781 2.204 -2.467; H -0.182 2.758 -0.243; H 0.887 1.860 1.882; H 2.268 -0.301 1.598; H 2.367 -1.228 -0.767"}}, {"species": "Ru(chd)⁺", "spin": "doublet", "⟨S²⟩_in_ωB97M-V": 0.76, "spins_relaxed": ["doublet", "quartet"], "starts_relaxed": {"by the learned potential": 22, "by DFT": 3}, "in_ωB97X-D3(BJ)": {"parts": [{"part": "Ru", "count": 1, "Hirshfeld_charge_e": 0.64, "Hirshfeld_spin": 1.03}, {"part": "chd", "count": 1, "distances_Å": {"Ru–C": [2.09, 2.09, 2.096, 2.096]}, "Hirshfeld_charge_e": 0.36, "Hirshfeld_spin": -0.03}], "zero_point_energy_eV": 3.438, "atoms_Å": "Ru 0.000 0.000 0.000; C 2.236 0.729 -1.645; C 1.408 2.021 -1.473; C 0.600 1.999 -0.188; C 1.125 1.442 1.011; C 1.893 0.242 0.852; C 2.026 -0.228 -0.484; H 3.315 0.944 -1.717; H 1.972 0.216 -2.583; H 2.051 2.917 -1.456; H 0.723 2.163 -2.323; H -0.161 2.782 -0.080; H 0.821 1.786 2.005; H 2.188 -0.355 1.720; H 2.417 -1.245 -0.616"}}, {"species": "Ru(chd)⁻", "spin": "doublet", "⟨S²⟩_in_ωB97M-V": 0.76, "spins_relaxed": ["doublet", "quartet"], "electronic_energies_of_other_low_spins_over_this_one_eV": {"quartet": {"ωB97M-V": 0.39, "PBE0-D3(BJ)": 0.37, "r²SCAN-D4": 0.33, "B2GP-PLYP-D3(BJ)": 0.69}}, "starts_relaxed": {"by the learned potential": 27, "by DFT": 5}, "in_ωB97X-D3(BJ)": {"parts": [{"part": "Ru", "count": 1, "Hirshfeld_charge_e": -0.31, "Hirshfeld_spin": 0.92}, {"part": "chd", "count": 1, "distances_Å": {"Ru–C": [2.056, 2.056, 2.06, 2.06]}, "Hirshfeld_charge_e": -0.69, "Hirshfeld_spin": 0.08}], "zero_point_energy_eV": 3.369, "atoms_Å": "Ru 0.000 0.000 0.000; C 2.275 0.769 -1.758; C 1.446 2.060 -1.586; C 0.569 1.950 -0.343; C 1.134 1.462 0.898; C 1.901 0.262 0.739; C 1.950 -0.207 -0.631; H 3.361 0.993 -1.788; H 2.030 0.285 -2.719; H 2.104 2.952 -1.530; H 0.791 2.211 -2.462; H -0.178 2.753 -0.244; H 0.909 1.874 1.889; H 2.293 -0.290 1.601; H 2.365 -1.217 -0.774"}}], "notes_on_the_results": {"doubts": ["ωB97M-V is 0.59 eV from CCSD(T) for e⁻ + Ru(chd) → Ru⁺ + chd + 2 e⁻ (and over 0.35 eV for 2 more thresholds), so the main value is unsure.", "CCSD(T) is unsure, since its triples move it by 0.94 eV for e⁻ + Ru(chd) → Ru⁺ + chd + 2 e⁻ (and over 0.6 eV for 4 more thresholds)."]}, "run_times": ["ωB97X-D3(BJ) relaxations of a neutral species, with its vibrations, and its single points in four functionals and with spin–orbit coupling, and its ions at that structure, its Hartree–Fock orbitals and its dipole in small fields, in PySCF (15 atoms): 865 s on 8 vCPUs (AMD EPYC).", "CCSD(T) in a quadruple-zeta basis, in PySCF, 6 runs (15 atoms): 721 to 13,039 s each on 32 vCPUs (Intel Xeon).", "search over the ions' shapes, conformers and spins, with the learned potential OrbMol-v2, 2 runs (14 to 15 atoms): 49 to 90 s each on 4 vCPUs (AMD EPYC).", "ωB97X-D3(BJ) relaxations of a cation, with its vibrations, and its single points in four functionals and with spin–orbit coupling, in PySCF (15 atoms): 608 s on 8 vCPUs (AMD EPYC).", "ωB97X-D3(BJ) relaxations of an anion, with its vibrations, and its single points in four functionals and with spin–orbit coupling, in PySCF (15 atoms): 1,069 s on 8 vCPUs (Intel Xeon).", "ωB97X-D3(BJ) relaxations of a neutral species, with its vibrations, and its single points in four functionals and with spin–orbit coupling, and its ions at that structure, its Hartree–Fock orbitals and its dipole in small fields, in PySCF, 2 runs (1 to 14 atoms): 232 to 356 s each on 4 vCPUs (AMD EPYC).", "CCSD(T) in a quadruple-zeta basis, in PySCF, 3 runs (1 atoms): 30 to 47 s each on 4 vCPUs (AMD EPYC).", "ωB97X-D3(BJ) relaxations of a cation, with its vibrations, and its single points in four functionals and with spin–orbit coupling, in PySCF, 2 runs (1 to 14 atoms): 106 to 268 s each on 4 vCPUs (AMD EPYC).", "ωB97X-D3(BJ) relaxations of an anion, with its vibrations, and its single points in four functionals and with spin–orbit coupling, in PySCF (1 atoms): 84 s on 4 vCPUs (AMD EPYC).", "CCSD(T) in a quadruple-zeta basis, in PySCF, 3 runs (14 atoms): 277 to 744 s each on 8 vCPUs (AMD EPYC, Intel Xeon).", "ωB97X-D3(BJ) relaxations of an anion, in PySCF (14 atoms): 157 s on 4 vCPUs (AMD EPYC)."]}